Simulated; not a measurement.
{"formula": "RbRe3Br10", "space_group": "C2/m", "property": "orbital make-up of the electronic states", "method": {"name": "r²SCAN+rVV10, with Löwdin's projections of the states", "program": "our DFT code", "known_error": "In our tests on 61 crystals, our DFT code and VASP agreed within 0.05 eV on a centre and 1 point on a share nine times in ten, but another choice of orbitals often changes a share by 10 to 60% of itself, and typically moves a centre by 0.1 eV, or by 0.3 for an early metal's d and 0.7 for a metal's p."}, "notes": ["Our DFT code projects the states on free atoms' orbitals, made orthogonal by Löwdin's method, and our own script averages over energy, so counts and shares are approximate.", "A shell's centre is the mean energy of the middle 80% of its filled states, over all its element's atoms, and its marks are the means around their 10% and 90% points. Its count includes its share of the bonds, so a formally empty shell has one too.", "Energies are from the valence-band top, and states are counted down to −12 eV, or −17 for Rb 4p and Br 4p. A shell may have gaps between its marks, so its centre is a mean and needn't be a level. Weight in a distant band can pull a mark far out, and the centre too.", "The shares of the highest filled and the lowest empty state are means over any states that are degenerate with them. Those within 0.3 eV can differ, since a flatter band nearby can outweigh that state.", "The rest of the states lies in shells that aren't named, such as most elements' outer s, or in no orbital, as between the atoms. Most metals' empty p shells aren't projected on, so their neighbours' counts and shares take in part of that weight.", "These states are calculated without spin–orbit coupling, which would split Br 4p, Rb 4p and Re 5d."], "caution": "The crystal's structure or ground state is in some doubt; see the notes after the results.", "structure": {"cell": {"a": 14.576, "b": 10.967, "c": 10.185, "beta": 92.38}, "sites": [["Rb", "4g", 0, 0.2139, 0], ["Re", "4i", 0.2363, 0, 0.8147], ["Re", "8j", 0.2016, 0.3899, 0.3702], ["Br", "4i", 0.071, 0, 0.7447], ["Br", "4i", 0.1579, 0, 0.053], ["Br", "4i", 0.3588, 0, 0.4311], ["Br", "4i", 0.3732, 0, 0.9685], ["Br", "8j", 0.0446, 0.3442, 0.2952], ["Br", "8j", 0.1572, 0.1611, 0.4949], ["Br", "8j", 0.2361, 0.2331, 0.8197]], "relaxed_in": "r²SCAN+rVV10", "starting_structure": "a calculated one from the Materials Project"}, "values": {"filled_shells": {"Rb 4p": {"electrons_per_atom": 6.0, "centre_eV": -9.78, "lower_mark_eV": -9.8, "upper_mark_eV": -9.7}, "Re 5d": {"electrons_per_atom": 5.4, "centre_eV": -3.26, "lower_mark_eV": -5.3, "upper_mark_eV": -0.5}, "Br 4p": {"electrons_per_atom": 5.3, "centre_eV": -2.64, "lower_mark_eV": -5.0, "upper_mark_eV": -0.7}}, "shares_within_0.3_eV_of_the_valence_band_top_percent": {"Br 4p": 55, "Re 5d": 43, "the rest": 2}, "shares_within_0.3_eV_of_the_conduction_band_bottom_percent": {"Re 5d": 74, "Br 4p": 24, "the rest": 1}, "shares_of_the_highest_filled_state_percent": {"Br 4p": 56, "Re 5d": 42, "the rest": 1}, "shares_of_the_lowest_empty_state_percent": {"Re 5d": 77, "Br 4p": 22, "the rest": 2}}, "ground_state": {"method": "r²SCAN+rVV10", "program": "our DFT code", "energy_above_hull_meV_per_atom": 18, "magnetic_order": "none"}, "notes_on_the_results": {"notes": ["The highest energy at which Rb 4p holds most of the states is −9.70 eV, and the next band begins 3.45 eV above that.", "The remaining notes are on the crystal's structure and ground state.", "At its size, the gap in r²SCAN+rVV10 is typically 20 to 40% too narrow, by our tests, and can be under half the real one."]}, "run_times": {"this_property": ["Our DFT code, r²SCAN+rVV10 single point with density of states (28 atoms, 3×3×3 k-mesh, 294-point k-mesh for the density of states): 99 s on 16 vCPUs (AMD EPYC)."]}}